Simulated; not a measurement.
{"formula": "CaV2(P2O7)2", "space_group": "P-1", "property": "refractive index and optical absorption", "method": {"name": "r²SCAN+U by independent particles, moved to HSE06's gap, without excitons, local fields, phonons or spin–orbit coupling", "program": "dft", "known_error": "We have no test on magnets, and in our tests on 54 other crystals with direct gaps over 1.2 eV, it missed the refractive index measured below the gap by 3% on average."}, "notes": ["The onsets share the error of HSE06's gap. In our tests on seven magnetic oxides of Ti or V, HSE06's gap was 0.9 to 2.2 eV wider than the measured one.", "Coordinates of k are in the reciprocal axes of the conventional cell.", "The remaining notes are on the crystal's structure and ground state.", "In our tests on oxides, the gap in r²SCAN with a U missed measured ones by 0.5 eV on average, and was about as often too wide as too narrow.", "r²SCAN+U can choose the wrong magnetic order, or give one to a crystal that really has none."], "caution": "Some of these results are doubtful; see the notes after them.", "structure": {"cell": {"a": 4.793, "b": 7.057, "c": 7.834, "alpha": 89.27, "beta": 87.98, "gamma": 72.95}, "sites": [["Ca", "1a", 0, 0, 0], ["V", "1b", 0, 0, 0.5], ["V", "1e", 0.5, 0.5, 0], ["P", "2i", 0.0318, 0.3848, 0.2478], ["P", "2i", 0.3855, 0.2145, 0.7142], ["O", "2i", 0.0828, 0.2138, 0.3686], ["O", "2i", 0.1106, 0.661, 0.9147], ["O", "2i", 0.1808, 0.0836, 0.7243], ["O", "2i", 0.1973, 0.4336, 0.662], ["O", "2i", 0.307, 0.4416, 0.2074], ["O", "2i", 0.3859, 0.8365, 0.4265], ["O", "2i", 0.5047, 0.2255, 0.8929]], "relaxed_in": "r²SCAN+U (U = 1 eV on V)", "starting_structure": "a guess, made by putting other elements into another crystal's structure, and relaxing or resizing it with learned potentials"}, "values": {"refractive_index_at_long_wavelengths": 1.69, "electronic_permittivity": 2.87, "refractive_index_at_589_nm": 1.72, "refractive_index_at_589_nm_by_polarisation": {"at 40° from b": 1.68, "at 52° from a": 1.72, "at 47° from c": 1.76}, "birefringence_at_long_wavelengths": 0.073, "birefringence_at_589_nm": 0.083, "abbe_number": 38, "onset_of_direct_absorption_at_1_per_μm_eV": 3.19, "onset_above_band_gap_eV": 0.05, "onset_of_direct_absorption_at_10_per_μm_eV": 5.3, "direct_absorption_at_589_nm_per_μm": 0, "efficiency_of_an_ideal_solar_cell_0.5_μm_thick_by_direct_absorption_percent": 2.0}, "ground_state": {"method": "r²SCAN+U", "program": "dft", "energy_above_hull_meV_per_atom": 0, "magnetic_order": "ferromagnetic", "kind_of_order_is_decided_in_this_method": false}, "notes_on_the_results": {"notes": ["Every transition is moved up by 1.65 eV, which makes the least direct gap 3.14 eV, as in HSE06. That is also its band gap.", "The transition across r²SCAN+U's least direct gap, at the zone-boundary point k = (0.5, 0.5, 0), is forbidden or nearly so: its Kane energy 2|p|²/m is under 0.01 eV. No transition at that point up to 3.0 eV higher has a mean Kane energy of 1 eV.", "Some polarisation reaches 1 per μm at 3.18 eV, and each has done so by 3.45 eV. But they don't all reach it at once until 5.27 eV.", "Up to 10 eV, the mean ε₂, smoothed by 0.1 eV, has peaks of 0.26 at 3.4 eV, 0.88 at 5.7 eV and 1.8 at 8.2 eV.", "Sunlight (AM1.5G) offers 1.2 mA/cm² above the band gap of 3.14 eV, of which a film 500 nm thick on a mirror, with no reflection at its front, absorbs 0.8. With only the radiative loss of a perfect absorber with that gap, a film's efficiency would be 2.0%. That is as uncertain as the absorption near the edge.", "The shift exceeds the gap that it corrects, so the strength of the absorption near the edge is uncertain. Where that absorption is strong, the index is uncertain too, even at long wavelengths. In a magnet one shift for all transitions is crude, and those within an ion's own shell, which colour many such crystals, are missing.", "The remaining notes are on the crystal's structure and ground state.", "The magnetic order is undecided, since the lowest states are too close to rank with confidence.", "The gap depends on the order: in r²SCAN+U and on the same k-points, another state, with opposed spins and no net moment, has a gap that is 0.08 eV wider."]}, "run_times": {"this_property": ["HSE06 single point with band energies (21 atoms, 32 k-points, bands at 7 k-points, spin-polarised): 94 s on 16 vCPUs (AMD EPYC).", "r²SCAN+U single point with independent-particle optics, 2 runs (21 atoms, 192 k-points, spin-polarised): 1.8 min (1 k-point for the optics, 42 empty bands) and 12 min (73 empty bands, k·p interpolation between the k-points) on 16 vCPUs (AMD EPYC).", "Together these used 4.2 vCPU-hours."]}}